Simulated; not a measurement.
{"formula": "InSb", "space_group": "F-43m", "property": "the optical frequencies, with the atoms that move in each", "method": {"name": "lattice dynamics at Γ, starting from the crystal as relaxed in rVV10", "program": "VASP 6.6.1", "run_in": "rVV10", "as_run": ["VASP calculated the vibrations at Γ from displacements in rVV10, for the relaxed crystal."], "in_general": "The harmonic frequencies at the zone centre of the primitive cell are calculated in the ground state's own method and magnetic order, for a metal or an insulator. They leave out the longitudinal shift, anharmonicity and the rest of the zone, so they can't show that a crystal is stable. Against 15 or more crystals' measurements, r²SCAN's and HSE06's highest frequency was typically 2 or 3% off, more if soft. Our DFT code gives the force constants, or VASP the forces on displaced atoms, from which our own scripts take them. The scripts impose the crystal's symmetry and the acoustic sum rule, and find the modes."}, "notes": ["VASP calculated the vibrations at Γ from displacements in rVV10, for the relaxed crystal."], "values": {"lowest_optical_vibration_at_Γ_in_cm⁻¹": 164, "highest_vibration_at_Γ_without_the_longitudinal_shift_in_cm⁻¹": 164}, "structure": {"cell": {"a": 6.659}, "sites": [["In", "4a", 0, 0, 0], ["Sb", "4c", 0.25, 0.25, 0.25]], "relaxed_in": "rVV10", "starting_structure": "a measured one from the Crystallography Open Database"}, "notes_on_the_results": {"notes": ["Optical vibrations at Γ in cm⁻¹: 164 (×3). Its kinetic energy is 51% In and 49% Sb.", "Each element's frequency in cm⁻¹, if one of its atoms moved in every primitive cell, all in step, with the other atoms held, as a root mean square over sites and directions: In 118 and Sb 114. The root mean square of all the frequencies at Γ, with the three acoustic ones as zero, is 116 cm⁻¹."]}, "run_times": {"this_calculation": ["VASP, rVV10 forces in one displaced cell for Γ phonons, 2 runs (2 atoms, 14×14×14 k-mesh): 93 s to 1.7 min each on 16 vCPUs."]}}